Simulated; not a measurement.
{"series": "A molecule breaks one of a surface atom's bonds (the etchant: HCl; the proton's relay: none; the surface: Si(100)-(2×1), with one Cl on each dimer atom; the site: 1; the atom's end groups at first: Cl; the atom's replaced neighbours: 2 Ge; the kind of bond: one to the solid; the earlier steps' gas: Cl₂)", "what_changes": "the number of earlier steps on that atom, and where an atom has unlike bonds the one that breaks", "about": "These values are gathered from the members' own records, and the series may have further members that aren't given here. A pair of members is compared in the methods that have both. The methods disagree on it if two put it in opposite orders, each by more than any stated margin, and it's otherwise too close to tell if one is within that margin. Signs are counted likewise. A percentage is null where the mean size is within the margin. Agreement between methods doesn't show that they're right.", "quantities": [{"quantity": "the saddle's energy from the gas, in eV", "methods_and_checks": [{"for": ["0, (*Ge)₂(*SiCl)SiCl, bond to *SiCl (a dimer bond)", "2, (*Ge)SiCl₃, bond to *Ge (a back bond)"], "about": "Plane-wave PAW DFT on slabs in the DFT code, with no zero-point terms. A learned potential proposed the structures, r²SCAN+rVV10 converged them, and any other method is a single point on those. Where 17 saddles from the same search were set against experiments, mostly for small molecules on silicon and metals, r²SCAN+rVV10's energy from the gas was off by 0.38 eV on average (70% of their mean size), and too low in 16. Against seven measured activation energies of eliminations from silanes, halodisilanes and germanes in the gas, r²SCAN+rVV10 with zero-point terms was off by 0.18 eV on average (8%), and missed our mark on the changes between like reactions (0.28 eV off, or about 100% of their mean size). On those molecules ωB97M-V (7%) and CCSD(T) (5%) met our marks. The highest step of one atom's removal didn't predict the measured activation energies of eight whole etches of Si and SiO₂, and missed our mark. Three of those, all by halogens or their atoms, had a stage for which no path to a stable product was found, and the other five were off by 0.8 eV on average (about 80%). RPBE has no dispersion term, so can put a state that dispersion binds, as it does a large adsorbed molecule, far too high. The methods' agreement is therefore also counted without it."}, {"for": ["1, (*Ge)₂SiCl₂, bond to *Ge (a back bond)"], "about": "Plane-wave PAW DFT on slabs in the DFT code, with no zero-point terms. A learned potential proposed the structures, r²SCAN+rVV10 converged them, and any other method is a single point on those. Where 17 saddles from the same search were set against experiments, mostly for small molecules on silicon and metals, r²SCAN+rVV10's energy from the gas was off by 0.38 eV on average (70% of their mean size), and too low in 16. Against seven measured activation energies of eliminations from silanes, halodisilanes and germanes in the gas, r²SCAN+rVV10 with zero-point terms was off by 0.18 eV on average (8%), and missed our mark on the changes between like reactions (0.28 eV off, or about 100% of their mean size). On those molecules ωB97M-V (7%) and CCSD(T) (5%) met our marks. The highest step of one atom's removal didn't predict the measured activation energies of eight whole etches of Si and SiO₂, and missed our mark. Three of those, all by halogens or their atoms, had a stage for which no path to a stable product was found, and the other five were off by 0.8 eV on average (about 80%). RPBE has no dispersion term, so can put a state that dispersion binds, as it does a large adsorbed molecule, far too high. The methods' agreement is therefore also counted without it. A value “on a cluster” is a hybrid's on the slab, corrected to the named method on a cluster that is cut from it, and so isn't independent of that hybrid's."}]}, {"quantity": "the adsorption energy, in eV", "methods_and_checks": [{"for": ["0, (*Ge)₂(*SiCl)SiCl, bond to *SiCl (a dimer bond)", "2, (*Ge)SiCl₃, bond to *Ge (a back bond)"], "about": "Plane-wave PAW DFT on slabs in the DFT code, with no zero-point terms. A learned potential proposed the structures, r²SCAN+rVV10 converged them, and any other method is a single point on those. Where 17 saddles from the same search were set against experiments, mostly for small molecules on silicon and metals, r²SCAN+rVV10's energy from the gas was off by 0.38 eV on average (70% of their mean size), and too low in 16. Against seven measured activation energies of eliminations from silanes, halodisilanes and germanes in the gas, r²SCAN+rVV10 with zero-point terms was off by 0.18 eV on average (8%), and missed our mark on the changes between like reactions (0.28 eV off, or about 100% of their mean size). On those molecules ωB97M-V (7%) and CCSD(T) (5%) met our marks. The highest step of one atom's removal didn't predict the measured activation energies of eight whole etches of Si and SiO₂, and missed our mark. Three of those, all by halogens or their atoms, had a stage for which no path to a stable product was found, and the other five were off by 0.8 eV on average (about 80%). RPBE has no dispersion term, so can put a state that dispersion binds, as it does a large adsorbed molecule, far too high. The methods' agreement is therefore also counted without it."}, {"for": ["1, (*Ge)₂SiCl₂, bond to *Ge (a back bond)"], "about": "Plane-wave PAW DFT on slabs in the DFT code, with no zero-point terms. A learned potential proposed the structures, r²SCAN+rVV10 converged them, and any other method is a single point on those. Where 17 saddles from the same search were set against experiments, mostly for small molecules on silicon and metals, r²SCAN+rVV10's energy from the gas was off by 0.38 eV on average (70% of their mean size), and too low in 16. Against seven measured activation energies of eliminations from silanes, halodisilanes and germanes in the gas, r²SCAN+rVV10 with zero-point terms was off by 0.18 eV on average (8%), and missed our mark on the changes between like reactions (0.28 eV off, or about 100% of their mean size). On those molecules ωB97M-V (7%) and CCSD(T) (5%) met our marks. The highest step of one atom's removal didn't predict the measured activation energies of eight whole etches of Si and SiO₂, and missed our mark. Three of those, all by halogens or their atoms, had a stage for which no path to a stable product was found, and the other five were off by 0.8 eV on average (about 80%). RPBE has no dispersion term, so can put a state that dispersion binds, as it does a large adsorbed molecule, far too high. The methods' agreement is therefore also counted without it. A value “on a cluster” is a hybrid's on the slab, corrected to the named method on a cluster that is cut from it, and so isn't independent of that hybrid's."}], "members": [{"member": "0, (*Ge)₂(*SiCl)SiCl, bond to *SiCl (a dimer bond)", "r²SCAN+rVV10": -0.15, "HSE06-D3(BJ)": -0.17, "rev-vdW-DF2": -0.14, "RPBE": 0.05, "ωB97M-V": -0.15}, {"member": "1, (*Ge)₂SiCl₂, bond to *Ge (a back bond)", "note": "Its own record lists a doubt. Its layer is crowded, and the value includes that strain or its relief.", "r²SCAN+rVV10": -0.18, "CCSD(T) on a cluster": -0.17, "HSE06-D3(BJ)": -0.18, "rev-vdW-DF2": -0.16, "RPBE": 0.09, "ωB97M-V on a cluster": -0.17}, {"member": "2, (*Ge)SiCl₃, bond to *Ge (a back bond)", "note": "Its own record lists a doubt. Earlier steps left its group in a pit, and the value includes the relief of any strain there. Its layer is crowded, and the value includes that strain or its relief.", "r²SCAN+rVV10": -0.21, "HSE06-D3(BJ)": -0.23, "rev-vdW-DF2": -0.2, "RPBE": 0.05}], "agreement": {"margin": 0.03, "all methods but RPBE and CCSD(T) on a cluster and ωB97M-V on a cluster": {"on_each_member's_sign": {"agree": 3, "disagree": 0}, "on_each_pair's_order": {"agree": 1, "disagree": 0, "too_close_to_tell": 2}}, "all methods": {"on_each_member's_sign": {"agree": 0, "disagree": 3}, "on_each_pair's_order": {"agree": 0, "disagree": 0, "too_close_to_tell": 3}}, "HSE06-D3(BJ) against r²SCAN+rVV10": {"on_each_member's_sign": {"agree": 3, "disagree": 0}, "on_each_pair's_order": {"agree": 1, "disagree": 0, "too_close_to_tell": 2}, "mean_difference": -0.0133, "mean_absolute_difference_as_percent_of_the_mean_size": 7.4, "mean_absolute_difference_in_changes_between_members_as_percent_of_their_mean_size": 33.3}, "rev-vdW-DF2 against r²SCAN+rVV10": {"on_each_member's_sign": {"agree": 3, "disagree": 0}, "on_each_pair's_order": {"agree": 1, "disagree": 0, "too_close_to_tell": 2}, "mean_difference": 0.0133, "mean_absolute_difference_as_percent_of_the_mean_size": 7.4, "mean_absolute_difference_in_changes_between_members_as_percent_of_their_mean_size": 16.7}, "RPBE against r²SCAN+rVV10": {"on_each_member's_sign": {"agree": 0, "disagree": 3}, "on_each_pair's_order": {"agree": 0, "disagree": 0, "too_close_to_tell": 3}, "mean_difference": 0.243, "mean_absolute_difference_as_percent_of_the_mean_size": 135.2, "mean_absolute_difference_in_changes_between_members_as_percent_of_their_mean_size": 116.7}}}, {"quantity": "the reaction energy, in eV", "methods_and_checks": [{"for": ["0, (*Ge)₂(*SiCl)SiCl, bond to *SiCl (a dimer bond)", "2, (*Ge)SiCl₃, bond to *Ge (a back bond)"], "about": "Plane-wave PAW DFT on slabs in the DFT code, with no zero-point terms. A learned potential proposed the structures, r²SCAN+rVV10 converged them, and any other method is a single point on those. Where 17 saddles from the same search were set against experiments, mostly for small molecules on silicon and metals, r²SCAN+rVV10's energy from the gas was off by 0.38 eV on average (70% of their mean size), and too low in 16. Against seven measured activation energies of eliminations from silanes, halodisilanes and germanes in the gas, r²SCAN+rVV10 with zero-point terms was off by 0.18 eV on average (8%), and missed our mark on the changes between like reactions (0.28 eV off, or about 100% of their mean size). On those molecules ωB97M-V (7%) and CCSD(T) (5%) met our marks. The highest step of one atom's removal didn't predict the measured activation energies of eight whole etches of Si and SiO₂, and missed our mark. Three of those, all by halogens or their atoms, had a stage for which no path to a stable product was found, and the other five were off by 0.8 eV on average (about 80%). RPBE has no dispersion term, so can put a state that dispersion binds, as it does a large adsorbed molecule, far too high. The methods' agreement is therefore also counted without it."}, {"for": ["1, (*Ge)₂SiCl₂, bond to *Ge (a back bond)"], "about": "Plane-wave PAW DFT on slabs in the DFT code, with no zero-point terms. A learned potential proposed the structures, r²SCAN+rVV10 converged them, and any other method is a single point on those. Where 17 saddles from the same search were set against experiments, mostly for small molecules on silicon and metals, r²SCAN+rVV10's energy from the gas was off by 0.38 eV on average (70% of their mean size), and too low in 16. Against seven measured activation energies of eliminations from silanes, halodisilanes and germanes in the gas, r²SCAN+rVV10 with zero-point terms was off by 0.18 eV on average (8%), and missed our mark on the changes between like reactions (0.28 eV off, or about 100% of their mean size). On those molecules ωB97M-V (7%) and CCSD(T) (5%) met our marks. The highest step of one atom's removal didn't predict the measured activation energies of eight whole etches of Si and SiO₂, and missed our mark. Three of those, all by halogens or their atoms, had a stage for which no path to a stable product was found, and the other five were off by 0.8 eV on average (about 80%). RPBE has no dispersion term, so can put a state that dispersion binds, as it does a large adsorbed molecule, far too high. The methods' agreement is therefore also counted without it. A value “on a cluster” is a hybrid's on the slab, corrected to the named method on a cluster that is cut from it, and so isn't independent of that hybrid's."}], "members": [{"member": "0, (*Ge)₂(*SiCl)SiCl, bond to *SiCl (a dimer bond)", "note": "It's to the lowest product found. The first search's product gives -0.13 eV in r²SCAN+rVV10. ", "r²SCAN+rVV10": -0.34, "HSE06-D3(BJ)": -0.32, "rev-vdW-DF2": -0.24, "RPBE": 0.7, "ωB97M-V": -0.51}, {"member": "1, (*Ge)₂SiCl₂, bond to *Ge (a back bond)", "note": "Its own record lists a doubt. Its layer is crowded, and the value includes that strain or its relief.", "r²SCAN+rVV10": -1.03, "CCSD(T) on a cluster": -0.99, "HSE06-D3(BJ)": -0.95, "rev-vdW-DF2": -0.83, "RPBE": -0.23, "ωB97M-V on a cluster": -1.07}, {"member": "2, (*Ge)SiCl₃, bond to *Ge (a back bond)", "note": "Its own record lists a doubt. Earlier steps left its group in a pit, and the value includes the relief of any strain there. Its layer is crowded, and the value includes that strain or its relief.", "r²SCAN+rVV10": -2.71, "HSE06-D3(BJ)": -2.42, "rev-vdW-DF2": -2.43, "RPBE": -4.0}], "agreement": {"margin": 0.03, "all methods but RPBE and CCSD(T) on a cluster and ωB97M-V on a cluster": {"on_each_member's_sign": {"agree": 3, "disagree": 0}, "on_each_pair's_order": {"agree": 3, "disagree": 0}}, "all methods": {"on_each_member's_sign": {"agree": 2, "disagree": 1}, "on_each_pair's_order": {"agree": 3, "disagree": 0}}, "HSE06-D3(BJ) against r²SCAN+rVV10": {"on_each_member's_sign": {"agree": 3, "disagree": 0}, "on_each_pair's_order": {"agree": 3, "disagree": 0}, "mean_difference": 0.13, "mean_absolute_difference_as_percent_of_the_mean_size": 9.6, "mean_absolute_difference_in_changes_between_members_as_percent_of_their_mean_size": 11.4}, "rev-vdW-DF2 against r²SCAN+rVV10": {"on_each_member's_sign": {"agree": 3, "disagree": 0}, "on_each_pair's_order": {"agree": 3, "disagree": 0}, "mean_difference": 0.193, "mean_absolute_difference_as_percent_of_the_mean_size": 14.2, "mean_absolute_difference_in_changes_between_members_as_percent_of_their_mean_size": 7.6}, "RPBE against r²SCAN+rVV10": {"on_each_member's_sign": {"agree": 2, "disagree": 1}, "on_each_pair's_order": {"agree": 3, "disagree": 0}, "mean_difference": 0.183, "mean_absolute_difference_as_percent_of_the_mean_size": 76.7, "mean_absolute_difference_in_changes_between_members_as_percent_of_their_mean_size": 98.3}}}]}